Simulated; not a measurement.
{"formula": "SrFe(TeO3)2", "space_group": "C2/c", "property": "band gap", "method": {"name": "HSE06, without phonons or spin–orbit coupling, but for the values that name the coupling", "program": "dft", "known_error": "In our tests on 44 magnetic insulators of 3d metals, HSE06 missed the measured gap, mostly an edge of absorption, by 0.7 eV on average, and was usually too wide."}, "notes": ["Excitations within a partly filled d shell can absorb light far below this gap.", "That is with the moments along c, and is only an estimate, since a magnet's band edges may be other states in the two methods.", "Coordinates of k are in the reciprocal axes of the conventional cell.", "The remaining notes are on the crystal's structure and ground state.", "r²SCAN+U can choose the wrong magnetic order, or give one to a crystal that really has none."], "caution": "The crystal's structure or ground state is in some doubt; see the notes after the results.", "structure": {"cell": {"a": 9.093, "b": 12.911, "c": 7.581, "beta": 124.59}, "sites": [["Sr", "4e", 0, 0.0547, 0.25], ["Fe", "4e", 0, 0.7786, 0.25], ["Te", "8f", 0.15, 0.4046, 0.1626], ["O", "8f", 0.0908, 0.1102, 0.6291], ["O", "8f", 0.1548, 0.3346, 0.955], ["O", "8f", 0.1729, 0.4608, 0.587]], "relaxed_in": "r²SCAN+U (U = 2.5 eV on Fe)", "starting_structure": "a calculated one from the Alexandria database"}, "values": {"band_gap_eV": 2.73, "gap_type": "indirect, but nearly direct", "valence_top_at": "zone-boundary point k = (0, 0, 0.5)", "conduction_bottom_at": "zone-boundary point k = (1, 0, −0.5)", "least_direct_gap_eV": 2.75, "least_direct_gap_at": "zone-boundary point k = (1, 0, −0.5)", "band_gap_with_spin_orbit_eV": 2.73, "sizes_of_the_largest_moments_within_atomic_spheres_μB": {"Fe": 3.38}}, "ground_state": {"method": "r²SCAN+U", "program": "dft", "energy_above_hull_meV_per_atom": 172, "band_gap_eV": 2.25, "band_gap_with_spin_orbit_eV": 2.25, "magnetic_order": "antiferromagnetic"}, "notes_on_the_results": {"notes": ["Spin–orbit coupling doesn't change the gap in r²SCAN+U on this structure, and so is taken not to change HSE06's.", "The remaining notes are on the crystal's structure and ground state.", "The crystal's relaxation moved far from the starting structure."]}, "run_times": {"this_property": ["HSE06 single point with band energies, 2 runs (20 atoms, 3×3×3 k-mesh, bands at 5 k-points, spin-polarised): 78 to 79 s each on 16 vCPUs (AMD EPYC).", "PBEsol+U single point, 2 runs (20 atoms, 8 k-points, spin-polarised): 15 to 18 s each on 4 vCPUs (AMD EPYC).", "PBEsol+U search for the lowest filling of the orbitals (20 atoms, 8 k-points, spin-polarised, light settings): 54 s on 4 vCPUs (AMD EPYC).", "Together these used 48 vCPU-minutes."]}}